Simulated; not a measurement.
{"formula": "Rb2KErCl6", "space_group": "P2_1/c", "property": "band gap", "method": {"name": "HSE06, without phonons or spin–orbit coupling", "program": "our DFT code"}, "notes": ["Real 4f levels can lie within the gap, and absorb light below it.", "Coordinates of k are in the reciprocal axes of the conventional cell.", "The remaining notes are on the crystal's structure and ground state.", "Er is calculated as trivalent, with its 4f electrons held in the core, so their moment and levels are left out. Its PAW file is pslibrary's, regenerated with an added f projector that was set by agreement with VASP."], "caution": "The crystal's structure or ground state is in some doubt; see the notes after the results.", "values": {"band_gap_eV": 6.91, "gap_type": "indirect", "valence_top_at": "zone-boundary point k = (0, 0.5, 0.5)", "conduction_bottom_at": "Γ", "least_direct_gap_eV": 6.98, "least_direct_gap_at": "Γ"}, "structure": {"cell": {"a": 7.384, "b": 7.921, "c": 12.954, "beta": 124.02}, "sites": [["Rb", "4e", 0.2235, 0.0748, 0.7502], ["K", "2a", 0, 0, 0], ["Er", "2d", 0.5, 0, 0.5], ["Cl", "4e", 0.1634, 0.1758, 0.4534], ["Cl", "4e", 0.2762, 0.7203, 0.4461], ["Cl", "4e", 0.3698, 0.0309, 0.2686]], "relaxed_in": "r²SCAN+rVV10", "starting_structure": "a calculated one from the Alexandria database"}, "ground_state": {"method": "r²SCAN+rVV10", "program": "our DFT code", "energy_above_hull_meV_per_atom": 7, "band_gap_eV": 6.14, "magnetic_order_without_4f_moments": "none"}, "notes_on_the_results": {"notes": ["The remaining notes are on the crystal's structure and ground state.", "Learned potentials relaxed some other structures of this formula and put them higher, and DFT didn't calculate them, so one may still be lower."], "on_the_method": {"known_error": "In our tests on 19 halides to which it gave over 6 eV, HSE06 was 2 eV narrower than the measured gap on average."}}, "run_times": {"this_property": ["Our DFT code, HSE06 single point with band energies (20 atoms, 8 k-points, bands at 5 k-points): 3.3 min on 16 vCPUs (Intel Xeon)."]}}